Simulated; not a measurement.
{"formula": "Nb3Ir2Pd", "space_group": "P4/mmm", "property": "Mössbauer parameters", "of": {"nucleus": "193Ir"}, "method": {"name": "r²SCAN", "program": "dft", "known_error": "These runs use's own PAW data, which differ from the ground state's."}, "notes": ["Spin–orbit coupling is left out, which can move the gradients at and beside Ir. In our tests it moved some heavy elements' by next to nothing, and Bi's in Bi₂Se₃ by over half."], "values": {"sites": {"Ir": {"isomer_shift_mm_per_s": 1.14, "quadrupole_splitting_mm_per_s": 0.66, "Vzz_1e21_V_per_m2": 4.27, "asymmetry": 0, "Vzz_axis": "along c"}}}, "structure": {"cell": {"a": 2.839, "c": 11.879}, "sites": [["Nb", "1a", 0, 0, 0], ["Nb", "2g", 0, 0, 0.3263], ["Ir", "2h", 0.5, 0.5, 0.1666], ["Pd", "1d", 0.5, 0.5, 0.5]], "relaxed_in": "r²SCAN", "starting_structure": "a calculated one from the Alexandria database"}, "ground_state": {"method": "r²SCAN", "program": "dft", "energy_above_hull_meV_per_atom": 32, "magnetic_order": "none"}, "notes_on_the_results": {"notes": ["The parameters are for atoms at rest. Velocities are for the γ ray of 73 keV. The splitting has the sign of eQVzz, for the ground level's tabulated quadrupole moment Q of +751 mb (Stone, IAEA, INDC(NDS)-0833, 2021).", "At Ir, a coarser mesh of k-points changes the quadrupole splitting by 0.09 mm/s.", "By Löwdin's projections in the DFT code, Ir's d orbitals hold 7.88 electrons, and dxy + dx²−y² − (dxz + dyz)/2 − dz² is +0.03, with z along the axis of Vzz. These counts move charge from anions to cations, so they compare only between sites with like neighbours, and to about 0.03 electron. A positive imbalance makes Vzz more positive, but uneven p orbitals, which aren't counted, often outweigh it.", "The isomer shift is against Ir metal, from the density at the nucleus by a straight line that is fitted to the measured shifts of 7 sites. So few sites make the known error itself unsure, and five of them are complex ions, which we calculated in salts of our own choice."]}, "run_times": {"this_property": ["r²SCAN single point with electric field gradients (6 atoms, 4,000 k-points): 41 s on 4 vCPUs (Intel Xeon).", "r²SCAN single point with electric field gradients on a coarser k-mesh as a check (6 atoms, 1,936 k-points): 28 s on 4 vCPUs (Intel Xeon).", "r²SCAN single point (6 atoms, 864 k-points): 13 s on 4 vCPUs (AMD EPYC).", "Together these used 5.5 vCPU-minutes."]}}